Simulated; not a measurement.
{"formula": "Ta2PdS6", "space_group": "C2/m", "property": "relaxed structure and formation energy", "method": {"name": "r²SCAN+rVV10", "program": "dft", "known_error": "On layered crystals in our tests, it missed measured formation enthalpies by 0.08 eV per atom and volumes by 1.9% on average. Its competing phases and elements may have used any of our builds. Put on one zero, their energies agreed within 0.13 meV per atom in nine of ten, but about one magnetic run in fifty ended in another state."}, "notes": ["A learned potential took the relaxation's first steps, and DFT finished it. No distortion of lower symmetry was looked for, except any that an order of spins or orbitals brings, so the crystal may be unstable against one.", "The values with spin–orbit coupling rest on a further run, with no atom moved. All the others leave it out.", "The hull is built from a list of measured and predicted phases of these elements, in the same method. Most of those were relaxed by a learned potential and then loosely by DFT, which in a few left the potential's cell as it was.", "In our tests the cohesive energies of 22 transition metals missed by 0.4 eV per atom on average, and a compound carries its elements' errors in proportion.", "A label such as S1 counts that element's sites, in the structure's order.", "Our list of phases has no other structure of this formula, so none was compared."], "caution": "Some of these results are doubtful; see the notes after them.", "values": {"formation_energy_eV_per_atom": -0.983, "energy_above_hull_meV_per_atom": 0, "cohesive_energy_eV_per_atom": 5.38, "band_gap_eV": 0.0, "states_at_fermi_level_per_eV_per_atom": 0.07, "unenhanced_sommerfeld_coefficient_mJ_per_K2_per_mol_of_atoms": 0.17, "density_g_per_cm3": 6.25, "volume_Å3_per_atom": 19.5, "magnetic_order": "none", "formation_energy_with_spin_orbit_eV_per_atom": -0.978, "band_gap_with_spin_orbit_eV": 0.0, "states_at_fermi_level_with_spin_orbit_per_eV_per_atom": 0.07, "dimensions_of_bonding": 2, "is_polar": false, "nearest_neighbours_Å": {"Pd–S": 2.33, "Ta–S": 2.48}, "neighbours": {"Pd": "4 S (2 at 2.33 and 2 at 2.35 Å) and 4 Ta at 3.25 Å [PdS₄ square, angles 83 to 97°]", "Ta": "7 S (4 at 2.48, 2 at 2.49 and 1 at 2.60 Å) and 2 Pd at 3.25 Å", "S1": "1 Pd at 2.35 Å and 2 Ta at 2.49 Å", "S2": "1 Pd at 2.33 Å and 2 Ta at 2.48 Å", "S3": "3 Ta (2 at 2.48 and 1 at 2.60 Å)"}, "shortest_distances_of_other_pairs_Å": {"Pd–Pd": 3.28, "Ta–Ta": 3.28}, "lowest_mixture_of_other_formulas": [{"formula": "Ta2Pd3S8", "space_group": "Pbam", "share_of_atoms": 0.481, "formation_energy_eV_per_atom": -0.828, "structure_is_by_analogy": true}, {"formula": "TaS3", "space_group": "P2_1/m", "share_of_atoms": 0.296, "formation_energy_eV_per_atom": -0.964, "structure_is_from": "the Materials Project"}, {"formula": "TaS2", "space_group": "P6_3/mmc", "share_of_atoms": 0.222, "formation_energy_eV_per_atom": -1.209, "structure_is_from": "the Materials Project"}], "energy_above_that_mixture_meV_per_atom": -29}, "measured": ["Measured at an unlisted temperature: a = 11.787 Å, b = 3.272 Å, c = 9.971 Å and β = 115.68° (Keszler et al., Inorganic Chemistry 24, 3063, 1985; COD 4344384). The relaxed volume is 1.3% larger. In the measured cell, the relaxed fractional coordinates put every atom within 0.03 Å of its measured place.", "Measured on Ta2PdS6 (C2/m): band gap 0.82 eV (nanostructure, 3 layers).", "Measured: volume 19.25 Å³/atom (diffraction)."], "structure": {"cell": {"a": 11.893, "b": 3.278, "c": 9.992, "beta": 115.71}, "sites": [["Pd", "2a", 0, 0, 0], ["Ta", "4i", 0.3151, 0, 0.7059], ["S", "4i", 0.0128, 0, 0.241], ["S", "4i", 0.2172, 0, 0.1277], ["S", "4i", 0.3397, 0, 0.4592]], "relaxed_in": "r²SCAN+rVV10", "before_relaxation": {"source": "a measured one from the Crystallography Open Database", "space_group": "C2/m", "cell": {"a": 11.787, "b": 3.272, "c": 9.971, "beta": 115.68}, "sites": [["Pd", "2a", 0, 0, 0], ["Ta", "4i", 0.3151, 0, 0.7063], ["S", "4i", 0.0113, 0, 0.241], ["S", "4i", 0.219, 0, 0.1272], ["S", "4i", 0.3413, 0, 0.4601]]}}, "notes_on_the_results": {"notes": ["The states at the Fermi level are averaged over about 0.1 eV. Its bands overlap so little that this average may be what gives it most of them, so they and the Sommerfeld coefficient are only rough.", "Through its 4 S, Pd shares edges with 4 Ta. Through its 7 S, Ta shares faces with 2 Ta, and edges with 2 Pd and 2 Ta.", "The strongest bonds, judged by their lengths, form layers, and the shortest contact between those is S–S at 3.40 Å.", "The formation energy is relative to fcc Pd (ferromagnetic in r²SCAN+rVV10, unlike the real metal; the moments lower that metal by about 10 meV per Pd atom), bcc Ta and orthorhombic S₈.", "No lower state came from starting with parallel spins.", "It has no gap, as the valence and conduction bands overlap, by at least 0.07 eV.", "With spin–orbit coupling it has no gap, as the valence and conduction bands overlap by at least 0.08 eV. Without it there is none, as they overlap by at least 0.07 eV. The two overlaps come from different k-points, so a change in them needn't all be the coupling's.", "Its bands, in r²SCAN+rVV10, touch or overlap only slightly, and that functional can close a real gap."]}, "run_times": {"relaxation_and_ground_state": ["r²SCAN+rVV10 single point, 2 runs (9 atoms): 22 s (54 k-points, spin-polarised) and 22 s (225 k-points, light settings) on 4 vCPUs (Intel Xeon).", "r²SCAN+rVV10 single point, 2 runs (9 atoms, 225 k-points, spin-polarised, light settings): 7 to 8 s each on 16 vCPUs (AMD EPYC).", "r²SCAN+rVV10 relaxation, 2 runs (9 atoms): 9 s (525 k-points, 2 steps) and 10 s (225 k-points, 7 steps) on 16 vCPUs (AMD EPYC).", "r²SCAN+rVV10 single point with band energies, 4 runs (9 atoms, 288 k-points): from 5 s (bands at 25 k-points) to 27 s (bands at 1,215 k-points) on 16 vCPUs (AMD EPYC), summing to 50 s.", "r²SCAN+rVV10 single point with density of states (9 atoms, 108 k-points, 864-point k-mesh for the density of states): 10 s on 16 vCPUs (AMD EPYC).", "r²SCAN+rVV10+SOC single point with density of states (9 atoms, 108 k-points, 864-point k-mesh for the density of states): 67 s on 16 vCPUs (AMD EPYC).", "r²SCAN+rVV10+SOC single point with band energies (9 atoms, 108 k-points, bands at 13 k-points): 13 s on 16 vCPUs (AMD EPYC).", "Together these used 49 vCPU-minutes."]}}